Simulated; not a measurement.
{"formula": "CaGa2P2", "space_group": "P6_3/mmc", "property": "point defect", "of": {"defect": "interstitial H"}, "method": {"name": "DD-RSH-CAM supercell at one k-point, with the atoms held where r²SCAN left them after a search in PBEsol, and corrected for its size", "program": "VASP 6.6.1, with our DFT code for the band gap and the permittivities, our DFT code for the step to the valence-band top, and pydefect 0.10.1 for the correction", "known_error": "Hydrogen's levels were 0.13 eV from measured ones on average in eight semiconductors. Any check of this hybrid's levels against measurement, here or in the notes, used r²SCAN's step from the supercell's highest filled level to the valence-band top. None was repeated with the hybrid's own step, which is used here. That step is calculated in our DFT code, and is taken to be the same in VASP."}, "notes": ["Charges from +1 to −1 were calculated, in a supercell of 70 atoms whose images lie 10.2 Å apart. There, at one mean-value k-point, away from Γ, VASP relaxed twelve defect structures with PBEsol, and then, with r²SCAN, the best at each charge that the defect held. A relaxation stops, often at its first step in the second functional, once it is predicted to gain under 4 meV more in the first or 8 meV in the second, and that gain is counted. One that runs out of steps may have up to 50 meV left. The size correction (after Kumagai and Oba) uses a static permittivity of 15.1 to 18.1 by axis.", "Only its likeliest places were calculated, so a lower one may have been missed. Only the nearest neighbours are listed, so longer bonds may be left out."], "caution": "Some of these results are doubtful; see the notes after them.", "values": {"host_band_gap_eV": 0.75, "stable_charges": [1, 0, -1], "transition_levels": [{"charges": "+1/0", "above_valence_band_eV": 0.01, "below_conduction_band_eV": 0.74}, {"charges": "0/-1", "above_valence_band_eV": 0.01, "below_conduction_band_eV": 0.74, "kind": "shallow acceptor"}]}, "structure": {"cell": {"a": 3.84, "c": 16.398}, "sites": [["Ca", "2a", 0, 0, 0], ["Ga", "4f", "1/3", "2/3", 0.1754], ["P", "4f", "1/3", "2/3", 0.6155]], "relaxed_in": "r²SCAN", "starting_structure": "a calculated one from the Materials Project"}, "ground_state": {"method": "r²SCAN", "program": "our DFT code", "energy_above_hull_meV_per_atom": 0, "magnetic_order": "none"}, "notes_on_the_results": {"notes": ["VASP then ran DD-RSH-CAM on four of the defect's structures and on the perfect cell, with the atoms held. Those are the states that were stable in r²SCAN or might become so, and the hybrid hasn't tested any other charge. The valence-band top is the perfect cell's highest level, moved by DD-RSH-CAM's own step from its k-point to the true top, and the gap of 0.8 eV is DD-RSH-CAM's by our DFT code. The step from the perfect cell's highest filled level to the valence-band top is 0.97 eV, by two DD-RSH-CAM runs in our DFT code on r²SCAN's structures: the perfect supercell at its one k-point, and the crystal's own cell on a k-mesh. Having only one k-point shifts that level, usually downwards through the exact exchange, and counting the step from it cancels that error. DD-RSH-CAM's share of exact exchange falls from 100% at short range to 10% at long range, which is the inverse of the crystal's electronic permittivity, and is half way between at 0.4 Å.", "As the Fermi level rises through the gap, the defect's charge goes from +1 to 0, then −1. (+1/0) lies 0.01 eV above the valence-band top and 0.74 eV below the conduction-band bottom. (0/−1) is shallow: no deeper state of its hole was found, and a hydrogen-like model with a calculated band mass of 0.2 free-electron masses binds it by roughly 0.01 eV.", "Counting from the valence-band top, the study from r²SCAN's energies, in HSE06's gap of 0.8 eV, has (0/−1) shallow, about 0.01 eV from the valence-band top by a hydrogen-like model.", "At a charge of +1, it has 1 P at 1.48 Å. At a charge of −1, it has 3 Ca at 2.12 Å and 1 Ga at 2.24 Å.", "In r²SCAN the lowest state at a charge of −1 came from the proton's own structure, and lies 0.21 eV below the best from the other starting structures.", "A shallow level's depth isn't the hybrid's own, since the model takes its mass and permittivity from the study in r²SCAN. The level (+1/0) lies so near the valence-band top that the charge +1 may not be stable.", "The remaining notes are on the crystal's structure and ground state.", "In r²SCAN, a gap as narrow as this crystal's is often half the real one, or less."]}, "run_times": {"this_property": ["Our DFT code, r²SCAN DFPT permittivity and Born charges with their ground state (10 atoms, 128 k-points, 784-point k-mesh for the density and further k-points of its own for the field's response): 44 s on 16 vCPUs (AMD EPYC).", "Our DFT code, RPA@r²SCAN dielectric matrix at one q-point with its ground state (10 atoms, 4 k-points, 874 empty bands, 150 eV screening cutoff): 6 s on 16 vCPUs (AMD EPYC).", "Our DFT code, DD-RSH-CAM single point (10 atoms, 98 k-points): 41 s on 16 vCPUs (Intel Xeon).", "Our DFT code, DD-RSH-CAM's screened stand-in single point with band energies (10 atoms, 98 k-points, bands at 1 k-point): 62 s on 16 vCPUs (Intel Xeon).", "Our DFT code, r²SCAN single point (10 atoms, 72 k-points): 7 s on 4 vCPUs (Intel Xeon Platinum 8488C).", "Our DFT code, HSE06 single point with band energies (10 atoms, 98 k-points, bands at 1 k-point): 38 s on 16 vCPUs (Intel Xeon).", "Our DFT code, r²SCAN single point with band energies (10 atoms, 128 k-points, bands at 4 k-points): 11 s on 4 vCPUs (Intel Xeon Platinum 8259CL).", "Our DFT code, r²SCAN DFPT Γ-point phonons, permittivity and Born charges with their ground state (10 atoms, 128 k-points, 784-point k-mesh for the density and further k-points of its own for the field's response): 45 s on 16 vCPUs (AMD EPYC).", "pydefect, finite-size charge corrections, 16 runs: 2 to 3 s each on 4 vCPUs, summing to 38 s.", "Our DFT code, DD-RSH-CAM single point of the perfect supercell for the step to the valence-band top (70 atoms, 1 k-point): 42 s on 16 vCPUs (Intel Xeon).", "Our DFT code, DD-RSH-CAM single point with band edges for the step to the valence-band top (10 atoms, 128 k-points): 23 s on 16 vCPUs (Intel Xeon).", "Its runs, timed or not, include those on the perfect crystal, and the semilocal search for the defect's structures."]}}